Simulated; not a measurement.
{"formula": "K2BaUF8", "space_group": "I-4m2", "property": "electric field gradients and quadrupole couplings", "method": {"name": "r²SCAN+U (U = 1 eV on uranium)", "program": "dft", "known_error": "In our tests on 74 crystals, none a known magnet or with a U, 83 quadrupole couplings lay typically 10% from the measured ones, but small ones can be far off, and in four salts with nearly degenerate d orbitals Fe's Mössbauer splittings were mostly 1.6 to 3 times too large."}, "notes": ["The gradients are for atoms at rest. Vzz is the tensor's principal value of largest size. A coupling is the size of eQVzz/h, for the isotope's tabulated quadrupole moment Q (Stone, IAEA, INDC(NDS)-0833, 2021). A site's number counts its element's sites in the structure's order.", "Spin–orbit coupling is left out, which can move the gradients at and beside U. In our tests it moved some heavy elements' by next to nothing, and Bi's in Bi₂Se₃ by over half.", "The remaining notes are on the crystal's structure and ground state.", "The ground state's moments on uranium are the spins alone, without the orbital moments that spin–orbit coupling brings. The real moments on uranium, and their order, may be quite different, or they may vanish.", "In our tests on UO₂, CeO₂ and CeF₃, the gap in r²SCAN+U was about 1 to 3 eV too narrow (against the measured gaps in Chen and Kaltsoyannis, J. Phys. Chem. C 126, 11426, 2022; Lukens et al., Chemical Science, 2023; and Itoh et al., Journal of Luminescence, 2009).", "With spin–orbit coupling a gap in r²SCAN+U is usually too narrow, so it needn't be nearer the real one than the gap without.", "r²SCAN+U can choose the wrong magnetic order, or give one to a crystal that really has none."], "caution": "The crystal's structure or ground state is in some doubt; see the notes after the results.", "structure": {"cell": {"a": 6.005, "c": 11.784}, "sites": [["K", "2a", 0, 0, 0], ["K", "2c", 0, 0.5, 0.25], ["Ba", "2b", 0, 0, 0.5], ["U", "2d", 0, 0.5, 0.75], ["F", "16j", 0.219, 0.2763, 0.6364]], "relaxed_in": "r²SCAN+U (U = 1 eV on uranium)", "starting_structure": "a calculated one from the Alexandria database"}, "values": {"sites": {"K1": {"Vzz_1e21_V_per_m2": -0.81, "asymmetry": 0.02, "Vzz_axis": "at 47° to its shortest bond (to F)", "isotope": "39K", "quadrupole_coupling_size_MHz": 1.19, "highest_NQR_line_MHz": 0.593}, "K2": {"Vzz_1e21_V_per_m2": 2.0, "asymmetry": 0.01, "Vzz_axis": "at 64° to its shortest bond (to F)", "isotope": "39K", "quadrupole_coupling_size_MHz": 2.92, "highest_NQR_line_MHz": 1.46}, "Ba": {"Vzz_1e21_V_per_m2": -4.54, "asymmetry": 0.04, "isotope": "137Ba", "quadrupole_coupling_size_MHz": 25.9, "highest_NQR_line_MHz": 13.0}, "U": {"Vzz_1e21_V_per_m2": null}, "F": {"Vzz_1e21_V_per_m2": 3.78, "asymmetry": 0.24}}}, "ground_state": {"method": "r²SCAN+U", "program": "dft", "energy_above_hull_meV_per_atom": 11, "magnetic_order": "ferromagnetic", "kind_of_order_is_decided_in_this_method": false}, "notes_on_the_results": {"notes": ["In 10²¹ V/m², Vzz comes out as +2.67 (asymmetry 0.59) at U. That isn't given as a value, since the f shell may be partly filled, and this calculation can't be relied on for which of its orbitals are filled.", "The gradients are those of the magnetic state, whose order, uneven filling of the orbitals or slight distortion can give a site a gradient or an asymmetry that the structure's symmetry forbids. Where it makes a site's atoms differ, the largest is given. Vzz runs from +3.59 to +3.78 at F. An NQR line leaves out the hyperfine field of that order, which would split it.", "The remaining notes are on the crystal's structure and ground state.", "The magnetic order is undecided, since the lowest states are too close to rank with confidence.", "An order of the f orbitals strains the crystal by up to 0.9% and shifts atoms by up to 0.03 Å, which is averaged out in the structure that is given.", "The electrons with a U may settle in several states, and this is the lowest that a search found in this cell."]}, "run_times": {"this_property": ["r²SCAN+U single point with electric field gradients (12 atoms, 200 k-points, spin-polarised): 39 s on 16 vCPUs (Intel Xeon)."]}}